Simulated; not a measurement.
{"formula": "Y2ScC2", "space_group": "C2/m", "property": "electric field gradients and quadrupole couplings", "method": {"name": "r²SCAN", "program": "dft", "known_error": "In our tests on 74 crystals, none a known magnet or with a U, 83 quadrupole couplings lay typically 10% from the measured ones, but small ones can be far off, and in four salts with nearly degenerate d orbitals Fe's Mössbauer splittings were mostly 1.6 to 3 times too large."}, "notes": ["The gradients are for atoms at rest. Vzz is the tensor's principal value of largest size. A coupling is the size of eQVzz/h, for the isotope's tabulated quadrupole moment Q (Stone, IAEA, INDC(NDS)-0833, 2021). A site's number counts its element's sites in the structure's order.", "The gradients are those of the magnetic state, whose order, uneven filling of the orbitals or slight distortion can give a site a gradient or an asymmetry that the structure's symmetry forbids. Where it makes a site's atoms differ, the largest is given. An NQR line leaves out the hyperfine field of that order, which would split it.", "The remaining notes are on the crystal's structure and ground state.", "r²SCAN can give a metal moments that are too large, or that the real one lacks, and can choose the wrong order."], "caution": "Some of these results are doubtful; see the notes after them.", "structure": {"cell": {"a": 11.375, "b": 5.07, "c": 7.12, "beta": 112.68}, "sites": [["Y", "4i", 0.0147, 0, 0.2394], ["Y", "4i", 0.3333, 0, 0.922], ["Sc", "4i", 0.3545, 0, 0.3959], ["C", "4i", 0.1755, 0, 0.1035], ["C", "4i", 0.4935, 0, 0.7283]], "relaxed_in": "r²SCAN", "starting_structure": "a calculated one from the Alexandria database"}, "values": {"sites": {"Y1": {"Vzz_1e21_V_per_m2": -9.61, "asymmetry": 0.48}, "Y2": {"Vzz_1e21_V_per_m2": 10.7, "asymmetry": 0.46}, "Sc": {"Vzz_1e21_V_per_m2": -10.2, "asymmetry": 0.88, "Vzz_axis": "towards a neighbouring C", "isotope": "45Sc", "quadrupole_coupling_size_MHz": 54.3, "highest_NQR_line_MHz": 10.7}, "C1": {"Vzz_1e21_V_per_m2": -0.54, "asymmetry": 0.39}, "C2": {"Vzz_1e21_V_per_m2": 0.84, "asymmetry": 0.79}}}, "ground_state": {"method": "r²SCAN", "program": "dft", "energy_above_hull_meV_per_atom": 75, "magnetic_order": "ferromagnetic", "kind_of_order_is_decided_in_this_method": false}, "notes_on_the_results": {"notes": ["At Y1, Y2, C1 and C2, a coarser mesh of k-points may change the gradient by up to a quarter, or by 0.04 × 10²¹ V/m² where it is small.", "Where the asymmetry is near 1, Vzz's sign and axis say little.", "The remaining notes are on the crystal's structure and ground state.", "The magnetic order is undecided, since a rougher run with opposed spins, which are slight within the atomic spheres, ended near or below parallel spins and wasn't followed up."]}, "run_times": {"this_property": ["r²SCAN single point with electric field gradients, 2 runs (10 atoms, spin-polarised): 70 s (2,160 k-points) and 76 s (972 k-points) on 16 vCPUs."]}}